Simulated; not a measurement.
{"formula": "FeIrPd", "space_group": "P4/nmm", "property": "Bader charges", "method": {"name": "r²SCAN, with Bader's analysis of the density", "program": "our DFT code", "known_error": "In our tests on over 100 crystals, our DFT code's and VASP's mean charges of an element differed by 0.01 e in the median, and by about 0.3 e at most, in perchlorates, where our DFT code's match a calculation with all the electrons."}, "notes": ["A Bader charge is not an oxidation state: in a salt it's usually smaller, and in an alloy it also counts how the atoms share the space.", "Our own script averages the atoms' charges, and gives any maximum of the density on a bond between two like atoms of a non-metal or metalloid to those atoms.", "Electrons between the atoms, as in an electride, count as an atom's unless the density has a maximum there.", "The values leave out spin–orbit coupling.", "The remaining notes are on the crystal's structure and ground state.", "r²SCAN puts the magnetic metals Cr, Fe and Co too low in energy beside many of their compounds, so one that has been made can seem unstable, most of all where that element is among its competing phases.", "r²SCAN can give a metal moments that are too large, or that the real one lacks, and can choose the wrong order."], "caution": "The crystal's structure or ground state is in some doubt; see the notes after the results.", "values": {"mean_charges_e": {"Fe": 0.74, "Ir": -0.41, "Pd": -0.33}, "mean_basin_volumes_Å3": {"Fe": 9.9, "Ir": 15.9, "Pd": 15.8}}, "structure": {"origin_choice": 2, "cell": {"a": 2.757, "c": 10.949}, "sites": [["Fe", "2c", 0.25, 0.25, 0.2444], ["Ir", "2c", 0.25, 0.25, 0.9115], ["Pd", "2c", 0.25, 0.25, 0.5934]], "relaxed_in": "r²SCAN", "starting_structure": "a calculated one from the Alexandria database"}, "ground_state": {"method": "r²SCAN", "program": "our DFT code", "energy_above_hull_meV_per_atom": 61, "magnetic_order": "antiferromagnetic"}, "notes_on_the_results": {"notes": ["The remaining notes are on the crystal's structure and ground state.", "Against the structure on which the magnetic orders were first compared, the lowest one's relaxation strains the crystal by up to 2.4% and shifts atoms by up to 0.05 Å."]}, "run_times": {"this_property": ["Our DFT code, r²SCAN single point with Bader charges (12 atoms, 486 k-points, spin-polarised): 36 s on 16 vCPUs (AMD EPYC)."]}}